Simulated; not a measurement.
{"formula": "Rb3As2Br6Cl3", "space_group": "P-3m1", "property": "spin–orbit splittings at the band edges", "method": {"name": "r²SCAN with spin–orbit coupling", "program": "dft", "known_error": "In our tests on 11 semiconductors with no atom heavier than tellurium, r²SCAN's split-off energies were typically 5% under the measured ones (in Carrier and Wei, arXiv:cond-mat/0403409), while its gaps are usually too narrow, and its spin splittings have had only one test against measurement (Sakano et al., arXiv:1205.3005)."}, "notes": ["The bands, and so the gap, were made self-consistent with spin–orbit coupling, with no atom moved.", "The crystal has an inversion, which with time reversal keeps every level twofold, so no band's spins are split.", "Coordinates of k are in the reciprocal axes of the conventional cell.", "The remaining notes are on the crystal's structure and ground state.", "The gap of a halide in r²SCAN+rVV10 is typically 25 to 35% too narrow, by our tests."], "values": {"r²SCAN_gap_without_the_coupling_eV": 2.15, "r²SCAN_gap_with_the_coupling_eV": 2.12, "valence_top_at": "near k = (0.08, 0.04, 0)", "conduction_bottom_at": "Γ", "valence_spin_splitting_meV": 0, "valence_spin_splitting_coefficient_α_eV_Å": 0, "conduction_spin_splitting_meV": 0, "conduction_spin_splitting_coefficient_α_eV_Å": 0}, "structure": {"cell": {"a": 7.38, "c": 9.046}, "sites": [["Rb", "1a", 0, 0, 0], ["Rb", "2d", "1/3", "2/3", 0.3087], ["As", "2d", "1/3", "2/3", 0.8184], ["Br", "6i", 0.1696, 0.8304, 0.6696], ["Cl", "3e", 0.5, 0, 0]], "relaxed_in": "r²SCAN+rVV10", "starting_structure": "a calculated one, made by putting other elements into a structure from the Materials Project or the Crystallography Open Database and relaxing it with the learned potential PET-OMat"}, "ground_state": {"method": "r²SCAN+rVV10", "program": "dft", "energy_above_hull_meV_per_atom": 2, "magnetic_order": "none"}, "notes_on_the_results": {"notes": ["Without the coupling, neither edge is a threefold level that lies clear of the other bands, so no split-off energy is given."]}, "run_times": {"this_property": ["r²SCAN single point, 2 runs (14 atoms): 11 s (18 k-points) and 17 s (100 k-points) on 4 vCPUs (Intel Xeon).", "r²SCAN single point with band energies, 4 runs (14 atoms, 18 k-points): from 16 s to 17 s (both of those: bands at 15 k-points) on 4 vCPUs (Intel Xeon), summing to 67 s.", "r²SCAN+SOC single point with band energies (14 atoms, 18 k-points, with a search for the band edges over many further k-points): 7 s on 16 vCPUs (AMD EPYC).", "Together these used 8.2 vCPU-minutes."]}}